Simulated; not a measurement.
{"formula": "GeSi7", "space_group": "P-43m", "property": "quasiparticle band gap", "method": {"name": "G₀W₀ from r²SCAN, without phonons or spin–orbit coupling, but for the values that name the coupling", "program": "dft", "known_error": "In our tests on 44 semiconductors without heavy atoms, none an oxide, G₀W₀ from r²SCAN missed the measured band gap by 0.15 eV on average, and was more often too wide."}, "notes": ["Those differ slightly, which adds to the error of any difference between the runs, and can by itself fail a check.", "For the gap with spin–orbit coupling, each band edge is moved as the coupling moves it in r²SCAN.", "The DFT code gives the quasiparticle levels, and our own scripts extrapolate them in plane waves and k-points and interpolate them onto a denser mesh of k-points."], "values": {"band_gap_eV": 1.12, "gap_type": "direct", "valence_top_at": "Γ", "conduction_bottom_at": "Γ", "least_direct_gap_eV": 1.12, "numerical_error_eV": 0.06, "quasiparticle_weight_at_valence_top": 0.77, "quasiparticle_weight_at_conduction_bottom": 0.79, "gap_between_the_same_states_in_r²SCAN_eV": 0.59, "gap_between_the_same_states_with_bare_exchange_eV": 5.3, "band_gap_with_spin_orbit_eV": 1.09, "least_direct_gap_with_spin_orbit_eV": 1.09}, "structure": {"cell": {"a": 5.469}, "sites": [["Ge", "1a", 0, 0, 0], ["Si", "3c", 0, 0.5, 0.5], ["Si", "4e", 0.2525, 0.2525, 0.2525]], "relaxed_in": "r²SCAN", "starting_structure": "a calculated one from the Materials Project"}, "ground_state": {"method": "r²SCAN", "program": "dft", "energy_above_hull_meV_per_atom": 4, "band_gap_eV": 0.59, "magnetic_order": "none"}, "notes_on_the_results": {"notes": ["On 125 k-points, with the screening and the empty bands cut off at 100 eV, G₀W₀'s gap is an unconverged 0.97 eV. Extrapolating the mesh, from 54 and 125 points, changes that by +0.01 eV. Extrapolating the basis, by runs with harder PAW files and cutoffs of up to 260 eV on a coarser mesh, and by a remainder that is fitted to higher cutoffs in small cells, changes it by +0.14 eV. The numerical error is about ±0.06 eV, mostly from the basis."]}, "run_times": {"this_property": ["G₀W₀@r²SCAN quasiparticle energies with their ground state, 3 runs (8 atoms, 392 bands, 100 eV screening cutoff): from 7 s (4 k-points) to 72 s (5×5×5 k-mesh) on 4 vCPUs (Intel Xeon), summing to 1.9 min.", "G₀W₀@r²SCAN quasiparticle energies with their ground state, 3 runs (8 atoms, 4 k-points): from 25 s (421 bands, 105 eV screening cutoff) to 5.1 min (1,578 bands, 260 eV screening cutoff) on 4 vCPUs (Intel Xeon), summing to 6.5 min.", "r²SCAN single point with band energies (8 atoms, 128 k-points, bands at 15 k-points): 6 s on 4 vCPUs (Intel Xeon 6975P-C).", "r²SCAN+SOC single point with band energies (8 atoms, 5×5×5 k-mesh, with a search for the band edges over many further k-points): 10 s on 4 vCPUs (Intel Xeon 6975P-C).", "Together these used 35 vCPU-minutes."]}}